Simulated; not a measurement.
{"formula": "NiTiO3", "space_group": "R-3", "property": "the optical frequencies, with the atoms that move in each", "method": {"name": "lattice dynamics at Γ, starting from the crystal as relaxed in optB88-vdW", "program": "VASP 6.6.1", "run_in": "optB88-vdW", "as_run": ["VASP calculated the vibrations at Γ from displacements in optB88-vdW, for the relaxed crystal, in its magnetic order."], "in_general": "The harmonic frequencies at the zone centre of the primitive cell are calculated in the ground state's own method and magnetic order, for a metal or an insulator. They leave out the longitudinal shift, anharmonicity and the rest of the zone, so they can't show that a crystal is stable. Against 15 or more crystals' measurements, r²SCAN's and HSE06's highest frequency was typically 2 or 3% off, more if soft. Our DFT code gives the force constants, or VASP the forces on displaced atoms, from which our own scripts take them. The scripts impose the crystal's symmetry and the acoustic sum rule, and find the modes."}, "notes": ["VASP calculated the vibrations at Γ from displacements in optB88-vdW, for the relaxed crystal, in its magnetic order."], "values": {"lowest_optical_vibration_at_Γ_in_cm⁻¹": 189, "highest_vibration_at_Γ_without_the_longitudinal_shift_in_cm⁻¹": 655}, "structure": {"cell": {"a": 5.047, "c": 13.755}, "sites": [["Ni", "6c", 0, 0, 0.1512], ["Ti", "6c", 0, 0, 0.3572], ["O", "18f", 0.012, 0.6977, 0.2526]], "relaxed_in": "optB88-vdW", "starting_structure": "a measured one from the Crystallography Open Database"}, "notes_on_the_results": {"notes": ["Optical vibrations at Γ in cm⁻¹, each with the element that has the largest share of its kinetic energy: 189 (81% Ni), 221 (×2, 89% Ni), 228 (80% Ti), 229 (×2, 48% Ti), 279 (×2, 94% O), 283 (54% Ni), 302 (×2, 79% O), 320 (×2, 51% Ti), 345 (54% O), 381 (99% O), 410 (×2, 94% O), 440 (×2, 74% O), 451 (97% O), 465 (77% O), 529 (×2, 86% O), 585 (×2, 86% O), 638 (96% O), 655 (98% O). In a polar crystal these are the transverse frequencies.", "Each element's frequency in cm⁻¹, if one of its atoms moved in every primitive cell, all in step, with the other atoms held, as a root mean square over sites and directions: Ni 222, Ti 321 and O 440. The root mean square of all the frequencies at Γ, with the three acoustic ones as zero, is 383 cm⁻¹."]}, "run_times": {"this_calculation": ["VASP, optB88-vdW forces in one displaced cell for Γ phonons, 10 runs (10 atoms, 6×6×6 k-mesh, spin-polarised): 4.6 to 7.9 min each on 16 vCPUs, summing to 67 min."]}}